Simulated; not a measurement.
{"formula": "HgIn4P4S", "space_group": "R3m", "property": "second-order optical susceptibility", "method": {"name": "r²SCAN perturbation theory to third order, for the electrons at low frequency with the ions held, on the structure from r²SCAN+rVV10", "program": "The DFT code, with our own scripts for the figures over directions", "known_error": "In our tests on CdTe, ZnGeP₂, GaAs and ZnO, whose gaps in r²SCAN are under 1.5 eV, the largest entries were 1.2, 1.2, 1.35 and 3.2 times those measured with infrared light (ZnO's by Zu et al., arXiv:2304.14532), and a smaller entry was far rougher."}, "notes": ["The response has local fields but no excitons, and keeps r²SCAN's own gap, which is about 0.8 eV on its k-mesh, though a mesh can miss the band edges.", "d is half of χ⁽²⁾, in Voigt's notation with x along a and z along c. Symmetry, and Kleinman's at low frequency, gives the entries that aren't listed, and all change sign in the inverted crystal.", "A powder's d is Kurtz and Perry's root mean square over orientations, which ignores phase matching. The largest d is a size, without its sign.", "The tests that give the known error had no compound of Hg.", "The values leave out spin–orbit coupling.", "The remaining notes are on the crystal's structure and ground state.", "Without spin–orbit coupling, a narrow gap in r²SCAN+rVV10 of a compound of Sb, Te, Hg or Tl can be too wide as well as too narrow."], "values": {"powder_d_pm_per_V": 73.9, "largest_d_with_pump_and_harmonic_polarised_alike_pm_per_V": 104, "light_polarised_for_that_d": "at θ = 68° from z and φ = −30° from x", "d_pm_per_V": {"d33": 88.1, "d22": -63.3, "d31": -60.0}, "refractive_indices_for_light_polarised": {"across c": 3.065, "along c": 3.108}, "miller_ratio_pm_per_V": 0.121}, "structure": {"cell": {"a": 4.158, "c": 51.099}, "sites": [["Hg", "3a", 0, 0, 0], ["In", "3a", 0, 0, 0.1974], ["In", "3a", 0, 0, 0.3976], ["In", "3a", 0, 0, 0.5969], ["In", "3a", 0, 0, 0.7975], ["P", "3a", 0, 0, 0.0481], ["P", "3a", 0, 0, 0.2474], ["P", "3a", 0, 0, 0.4477], ["P", "3a", 0, 0, 0.8475], ["S", "3a", 0, 0, 0.6455]], "relaxed_in": "r²SCAN+rVV10", "starting_structure": "a calculated one, made by putting other elements into a structure from the Materials Project or the Crystallography Open Database and relaxing it with the learned potential PET-OMat"}, "ground_state": {"method": "r²SCAN+rVV10", "program": "dft", "energy_above_hull_meV_per_atom": 26, "magnetic_order": "none"}, "notes_on_the_results": {"notes": ["Miller's ratio is the powder's d over the cube of the mean linear susceptibility. The run bounds its own numerical error at 0.06 pm/V in an entry of d."]}, "run_times": {"this_property": ["r²SCAN DFPT Raman tensors and χ⁽²⁾ with their ground state (10 atoms, 49 k-points, 392-point k-mesh for the density and further k-points of its own for the field's response): 15 min on 16 vCPUs (AMD EPYC)."]}}